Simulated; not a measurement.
{"formula": "Er2Co3Ga9", "space_group": "Cmcm", "property": "relaxed structure and formation energy", "method": {"name": "r²SCAN", "program": "our DFT code", "known_error": "On compounds of trivalent lanthanides with 4f in the core in our tests, it missed measured volumes by 1.5% and five formation enthalpies by 0.1 eV per atom on average. Its competing phases and elements may have used any of our builds. Put on one zero, their energies agreed within 0.13 meV per atom in nine of ten, but about one magnetic run in fifty ended in another state."}, "notes": ["A learned potential took the relaxation's first steps, and DFT finished it. No distortion of lower symmetry was looked for, except any that an order of spins or orbitals brings, so the crystal may be unstable against one.", "The hull is built from a list of measured and predicted phases of these elements, in the same method. Most of those were relaxed by a learned potential and then loosely by DFT, which in a few left the potential's cell as it was.", "The states at the Fermi level are averaged over about 0.1 eV.", "A label such as Co1 counts that element's sites, in the structure's order.", "The formation energy is relative to hcp Er (taken without spin, though weak 5d moments would lower that metal by about 20 meV per atom in r²SCAN with 4f frozen), ferromagnetic fcc Co (lower in r²SCAN than its usual form) and α-Ga.", "Our list of phases has no other structure of this formula, so none was compared.", "Er is calculated as trivalent, with its 4f electrons held in the core, so their moment and levels are left out. Its PAW file is pslibrary's, regenerated with an added f projector that was set by agreement with VASP.", "Holding 4f in the core leaves false steps in formation energy from one lanthanide to the next. The energy above the hull mostly cancels these steps. r²SCAN puts the magnetic metals Cr, Fe and Co too low in energy beside many of their compounds, so one that has been made can seem unstable, most of all where that element is among its competing phases. In our tests, the formation energies of CoSb, Co₂P, Zr₂Co, HfCo₂, FeGe, FeSi and Cr₃Si lay about 0.1 to 0.2 eV per atom above measured ones, but those of Pt's alloys with Cr or Fe (CrPt₃, FePt, FePt₃ and Fe₃Pt) lay about as far below. A frozen 4f shell overstates the lanthanides' contraction."], "structure": {"cell": {"a": 12.552, "b": 7.27, "c": 9.311}, "sites": [["Er", "8g", 0.1648, 0.1672, 0.25], ["Co", "4a", 0, 0, 0], ["Co", "8e", 0.3289, 0, 0], ["Ga", "4c", 0, 0.8784, 0.25], ["Ga", "8f", 0, 0.3348, 0.06], ["Ga", "8g", 0.1068, 0.5579, 0.25], ["Ga", "16h", 0.1665, 0.1675, 0.5708]], "relaxed_in": "r²SCAN", "before_relaxation": {"source": "a calculated one from the Materials Project", "space_group": "Cmcm", "cell": {"a": 12.531, "b": 7.274, "c": 9.308}, "sites": [["Er", "8g", 0.1642, 0.1671, 0.25], ["Co", "4a", 0, 0, 0], ["Co", "8e", 0.329, 0, 0], ["Ga", "4c", 0, 0.8777, 0.25], ["Ga", "8f", 0, 0.3343, 0.0586], ["Ga", "8g", 0.1066, 0.5571, 0.25], ["Ga", "16h", 0.1667, 0.1676, 0.5715]]}}, "values": {"formation_energy_eV_per_atom": -0.461, "energy_above_hull_meV_per_atom": 0, "band_gap_eV": 0.0, "states_at_fermi_level_per_eV_per_atom": 0.35, "unenhanced_sommerfeld_coefficient_mJ_per_K2_per_mol_of_atoms": 0.82, "density_g_per_cm3": 8.9, "volume_Å3_per_atom": 15.17, "magnetic_order_without_4f_moments": "none", "dimensions_of_bonding": 3, "is_polar": false, "nearest_neighbours_Å": {"Co–Ga": 2.46, "Er–Ga": 2.93}, "neighbours": {"Er": "11 Ga at 2.93 to 2.99 Å", "Co1 and Co2": "8 Ga at 2.46 to 2.52 Å", "Ga1 and Ga3": "2 Co at 2.49 to 2.50 Å, 6 Ga at 2.68 to 2.75 Å and 2 Er at 2.93 to 2.97 Å", "Ga2": "3 Co (1 at 2.50 and 2 at 2.52 Å), 5 Ga (1 at 2.65, 2 at 2.71 and 2 at 2.75 Å) and 2 Er at 2.98 Å", "Ga4": "3 Co (1 at 2.46 and 2 at 2.51 Å), 5 Ga at 2.69 to 2.77 Å and 3 Er (2 at 2.95 and 1 at 2.99 Å)"}, "shortest_distances_of_other_pairs_Å": {"Er–Co": 3.34}, "lowest_mixture_of_other_formulas": [{"formula": "Er4Co3Ga16", "space_group": "P4/mmm", "share_of_atoms": 0.758, "formation_energy_eV_per_atom": -0.514, "structure_is_from": "the Materials Project"}, {"formula": "ErCo6Ga6", "space_group": "Immm", "share_of_atoms": 0.143, "formation_energy_eV_per_atom": -0.316, "structure_is_from": "the Materials Project"}, {"formula": "CoGa", "space_group": "Pm-3m", "share_of_atoms": 0.099, "formation_energy_eV_per_atom": -0.189, "structure_is_from": "the Materials Project"}], "energy_above_that_mixture_meV_per_atom": -7}, "notes_on_the_results": {"notes": ["The relaxed crystal is itself among the listed phases, one from the Materials Project, and the Materials Project or the COD lists a sample in its space group.", "No lower state came from starting with parallel or opposed spins."]}, "run_times": {"relaxation_and_ground_state": ["The learned potential PET-OMat, first guess at the structure, which DFT may not use (28 atoms): 9 s on 4 vCPUs (AMD EPYC).", "Our DFT code, r²SCAN single point (28 atoms, 24 k-points, spin-polarised): 40 s on 4 vCPUs (AMD EPYC).", "Our DFT code, r²SCAN single point, 10 runs: from 10 s (28 atoms, 96 k-points, light settings) to 73 s (56 atoms, 48 k-points, spin-polarised, light settings) on 16 vCPUs, summing to 4.9 min.", "Our DFT code, r²SCAN relaxation (28 atoms, 96 k-points, 5 steps): 25 s on 16 vCPUs (Intel Xeon).", "Our DFT code, r²SCAN single point with band energies (28 atoms, 128 k-points, bands at 134 k-points): 70 s on 16 vCPUs (AMD EPYC).", "Together these used 1.8 vCPU-hours."]}}